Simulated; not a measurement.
{"formula": "K4BaBr6", "space_group": "Cmcm", "property": "large polarons", "method": {"name": "r²SCAN+rVV10, by Fröhlich's model and Feynman's solution of it, from the band masses, the Born charges and the vibrations at Γ, with the response to a field in r²SCAN", "program": "dft", "known_error": "In our tests on six simple semiconductors and halides, the electrons' coupling lay within 20% of the value that follows from measurements in five (listed by Devreese, arXiv:cond-mat/0004497) and was half of it in CuCl (whose measured phonon we took from memory), and holes, edges of d or f bands and compounds of Pb, Bi or Po weren't tested."}, "notes": ["Spin–orbit coupling is left out. Where the edge is made of the p, d or f levels of Br, it can change a mass severalfold, and the other values change with the mass.", "Masses are in electron masses, at the polar phonons' energy from each band edge, and α is the Fröhlich coupling. The model leaves out short-range forces, which can trap a carrier whatever its α.", "The remaining notes are on the crystal's structure and ground state.", "The gap of a halide in r²SCAN+rVV10 is typically 25 to 35% too narrow, by our tests."], "caution": "Some of these results are doubtful; see the notes after them.", "structure": {"cell": {"a": 4.545, "b": 15.218, "c": 22.602}, "sites": [["K", "8f", 0, 0.0876, 0.1299], ["K", "8f", 0, 0.3577, 0.0388], ["Ba", "4c", 0, 0.8373, 0.25], ["Br", "4a", 0, 0, 0], ["Br", "4c", 0, 0.1906, 0.25], ["Br", "8f", 0, 0.2683, 0.5956], ["Br", "8f", 0, 0.4416, 0.1682]], "relaxed_in": "r²SCAN+rVV10", "starting_structure": "a calculated one from the Alexandria database"}, "values": {"electron_frohlich_coupling": null, "electron_polaron_binding_meV": null, "electron_polaron_mass_m_e": null, "hole_frohlich_coupling": null, "hole_polaron_binding_meV": null, "hole_polaron_mass_m_e": null, "mean_longitudinal_polar_phonon_meV": null}, "ground_state": {"method": "r²SCAN+rVV10", "program": "dft", "energy_above_hull_meV_per_atom": 30, "magnetic_order": "none"}, "notes_on_the_results": {"notes": ["A polar vibration is so soft that the coupling depends on small errors in the forces. The lowest polar one lies at 8 cm⁻¹, and its kinetic energy is 68% Br, 18% K and 14% Ba.", "ε∞ is 2.67 and ε₀ is too large to be sure of, and 1/ε∞ − 1/ε₀, as a mean over directions, is 0.285. The longitudinal polar modes that screen most lie between 2 and 22 meV. One mean stands for them only roughly. Of all this, only ε∞ counts as a value.", "Electrons, at Γ: the conductivity mass is 0.41, and α uses ⟨√m⟩² = 0.41. Summed over the polar modes, α is 8.58, and with a mean phonon of 8 meV the length √(ħ/2mω) is 33.1 Å. The polaron is bound by 90.1 meV, and its mass is 20. The polaron's binding and mass are unsure, since so strongly coupled a carrier may well trap itself and hop, which a large polaron's model doesn't describe. Another valley, 0.06 eV further from the gap, is left out. None of these numbers for the electrons counts as a value, since they rest on that soft vibration.", "Holes, at Γ: the conductivity mass is 1.5, and α uses ⟨√m⟩² = 2.1. Summed over the polar modes, α is 17.68, and with a mean phonon of 9 meV the length √(ħ/2mω) is 14.0 Å. The polaron is bound by 325 meV, and its mass is 23000. With the band's anisotropy, the coupling is taken to add to the polaron's mass as α = 29.69 would in a round band. By direction and band, the masses run from about 0.62 to 6.7 or more, so one mass stands for them only roughly. The polaron's binding and mass are unsure, since so strongly coupled a carrier may well trap itself and hop, which a large polaron's model doesn't describe. None of these numbers for the holes counts as a value, since they rest on that soft vibration.", "The lowest vibration at Γ, at 8 cm⁻¹, is too near zero to tell whether the crystal would distort."]}, "run_times": {"this_property": ["r²SCAN+rVV10 finite-difference Γ-point phonons with their ground state (22 atoms, 15 k-points): 57 min on 16 vCPUs (Intel Xeon).", "r²SCAN DFPT permittivity and Born charges with their ground state (22 atoms, 15 k-points, 192-point k-mesh for the field's response in a reduced basis): 6.8 min on 16 vCPUs (AMD EPYC).", "r²SCAN+rVV10 single point with band energies (22 atoms, 15 k-points, bands at 56 k-points): 41 s on 16 vCPUs (AMD EPYC).", "r²SCAN+rVV10 single point with band energies, 3 runs (22 atoms, 15 k-points, bands at 4 k-points): 34 to 43 s each on 4 vCPUs (Intel Xeon), summing to 2.0 min.", "Together these used 17 vCPU-hours."]}}